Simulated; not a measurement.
{"formula": "LaMg4Rh", "space_group": "Pmma", "property": "surface energy and work function", "of": {"face": "(0 0 1)", "terminations": ["Rh, with 2 Mg at 0.48 Å beneath it as cut", "Mg, with 2 Mg at 0.27 Å beneath it as cut"]}, "method": {"name": "r²SCAN on a slab", "program": "dft", "known_error": "In our r²SCAN tests, work functions were 0.2 eV too low on average and up to 0.7 (37 faces of 16 crystals), and five elements' mean surface energies within 21% of measurement; compounds' are untested."}, "notes": ["The surface stress is rough: in our test on one face of a metal, it went from 0.8 to 1.9 N/m with the mesh and the thickness.", "The cut breaks 21.2 Mg–Mg (2.92 to 3.23 Å), 10.6 Mg–Rh (2.70 to 2.99 Å) and 5.3 La–Mg (3.64 Å) bonds per nm², for the two new faces together.", "The slab's two sides differ, so its energy and stress are their means, and any pair of numbers is in the order of the terminations.", "The slab is bare and stoichiometric. A learned potential (PET-OMat) chose its cut and starting positions, from which r²SCAN relaxed it, with its middle held. A reconstruction may have been missed, and no other thickness was tried."], "structure": {"cell": {"a": 8.388, "b": 4.491, "c": 7.439}, "sites": [["La", "2e", 0.25, 0, 0.4221], ["Mg", "2a", 0, 0, 0], ["Mg", "2f", 0.25, 0.5, 0.0365], ["Mg", "4j", 0.061, 0.5, 0.7071], ["Rh", "2e", 0.25, 0, 0.7719]], "relaxed_in": "r²SCAN", "starting_structure": "a calculated one from the Alexandria database", "slab": {"atoms": 24, "thickness_A": 14.9, "surface_cell": {"a": 4.49, "b": 8.39, "gamma": 90.0}}}, "values": {"mean_surface_energy_J_per_m2": 0.92, "work_function_eV": [3.66, 3.49], "mean_tensile_surface_stress_averaged_over_directions_N_per_m": 0.1, "outer_atoms_move_out_from_slab_middle_A": [{"Rh": -0.34}, {"Mg": -0.08}]}, "ground_state": {"method": "r²SCAN", "program": "dft", "energy_above_hull_meV_per_atom": 0, "magnetic_order": "none"}, "notes_on_the_results": {"notes": ["Another cut of this face gives 1.02 J/m², as the mean of its two sides.", "Another cut of this face gives 1.16 J/m²."]}, "run_times": {"this_property": ["The learned potential PET-OMat, first guess at the structure, which DFT may not use (12 atoms): 13 s on 4 vCPUs (AMD EPYC).", "The learned potential PET-OMat, screening and relaxations of candidate slabs, 3 runs (at most 112 atoms): from 60 s (1 face) to 3.8 min (12 faces) on 16 vCPUs (AMD EPYC), summing to 5.9 min.", "r²SCAN relaxation in a fixed cell, 8 runs (cell with vacuum): from 34 s (24 atoms, 45 k-points, 5 steps) to 3.7 min (48 atoms, 20 k-points, 6 steps) on 16 vCPUs (Intel Xeon), summing to 16 min.", "r²SCAN single point, 14 runs: from 32 s (12 atoms, 832 k-points) to 4.1 min (48 atoms, 52 k-points, cell with vacuum) on 16 vCPUs (Intel Xeon), summing to 17 min.", "Together these used 10 vCPU-hours.", "These runs were for 8 cuts of its faces together."]}}